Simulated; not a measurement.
{"formula": "Mg2CdS3", "space_group": "Fdd2", "property": "point defect", "of": {"defect": "Al on Mg's site", "site": ["Mg", "8a", 0, 0, 0]}, "method": {"name": "HSE06 supercell at one k-point, with the atoms held where r²SCAN left them after a search in PBEsol, and corrected for its size", "program": "VASP 6.6.1, with our DFT code for the band gap and the permittivities, and pydefect 0.10.1 for the correction"}, "notes": ["Only the nearest neighbours are listed, so longer bonds may be left out.", "The remaining notes are on the crystal's structure and ground state.", "The gap in r²SCAN is typically 20 to 30% too narrow, by our tests."], "caution": "Some of these results are doubtful; see the notes after them.", "values": {"host_band_gap_eV": 3.57, "stable_charges": [1, 0], "transition_levels": [{"charges": "+1/0", "above_valence_band_eV": 3.5, "below_conduction_band_eV": 0.07, "kind": "shallow donor"}]}, "structure": {"cell": {"a": 8.102, "b": 24.308, "c": 11.464}, "sites": [["Mg", "8a", 0, 0, 0], ["Mg", "8a", 0, 0, 0.4994], ["Mg", "16b", 0.0008, 0.166, 0.4989], ["Cd", "16b", 0.0007, 0.3319, 0.4992], ["S", "16b", 0.0003, 0.2464, 0.3703], ["S", "16b", 0.0077, 0.0814, 0.8751], ["S", "16b", 0.0073, 0.4171, 0.8775]], "relaxed_in": "r²SCAN", "starting_structure": "a calculated one from the Alexandria database"}, "ground_state": {"method": "r²SCAN", "program": "our DFT code", "energy_above_hull_meV_per_atom": 21, "magnetic_order": "none"}, "notes_on_the_results": {"notes": ["Charges from +1 to −1 were calculated, in a supercell of 72 atoms whose images lie 11.5 Å apart. There, at one mean-value k-point, away from Γ, VASP relaxed 13 defect structures with PBEsol, and then, with r²SCAN, the best at each charge that the defect held. A relaxation stops, often at its first step in the second functional, once it is predicted to gain under 4 meV more in the first or 8 meV in the second, and that gain is counted. One that runs out of steps may have up to 50 meV left. The size correction (after Kumagai and Oba) uses a static permittivity of 7.0 to 7.1 by axis. Of three sites it is on the one that is lowest at a charge of +1, by 0.03 and 0.07 eV in PBEsol. Its other charges were started only there, and on another site its levels may differ.", "VASP then ran HSE06 on two of the defect's structures and on the perfect cell, with the atoms held. Those are the states that were stable in r²SCAN or might become so, and the hybrid hasn't tested any other charge. The valence-band top is the perfect cell's highest level, moved by r²SCAN's step from its k-point to the true top, and the gap of 3.6 eV is HSE06's by our DFT code.", "As the Fermi level rises through the gap, the defect's charge goes from +1 to 0. (+1/0) is shallow: no deeper state of its electron was found, and a hydrogen-like model with a calculated band mass of 0.27 free-electron masses binds it by roughly 0.073 eV. No negative state was found to be stable in the gap.", "Counting from the valence-band top, the study from r²SCAN's energies, in the same gap, has (+1/0) shallow, about 0.073 eV from the conduction-band bottom by a hydrogen-like model.", "At a charge of +1, it has 4 S at 2.28 Å, where Mg had 4 S at 2.45 Å.", "A shallow level's depth isn't the hybrid's own, since the model takes its mass and permittivity from the study in r²SCAN. HSE06 often makes so wide a gap too narrow, by a few tenths of an eV or, in the widest, by over 2 eV, so levels may lie further from one edge or both than is given, and one just inside the true gap may be missed."], "on_the_method": {"known_error": "Twenty donors' levels were 0.13 eV from measured ones on average, but the eight deeper than 0.1 eV were 0.3 off and the worst 1.2."}}, "run_times": {"this_property": ["Our DFT code, r²SCAN single point (24 atoms, 25 k-points): 18 s on 4 vCPUs (Intel Xeon 6975P-C).", "Our DFT code, HSE06 single point (24 atoms, 15 k-points): 1.9 min on 16 vCPUs (Intel Xeon).", "Our DFT code, r²SCAN single point with band energies (24 atoms, 32 k-points, bands at 4 k-points): 29 s on 4 vCPUs (Intel Xeon 6975P-C).", "Our DFT code, r²SCAN DFPT Γ-point phonons, permittivity and Born charges with their ground state (24 atoms, 25 k-points, further k-points of its own for the field's response): 98 s on 16 vCPUs (AMD EPYC).", "pydefect, finite-size charge corrections, 19 runs: 2 to 3 s each on 4 vCPUs (AMD EPYC), summing to 44 s.", "Its runs, timed or not, include those on the perfect crystal, and the semilocal search for the defect's structures."]}}